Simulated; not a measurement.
{"formula": "Mg2HfO4", "space_group": "C2/m", "property": "thermal expansion", "method": {"name": "the quasi-harmonic approximation to first order (Grüneisen's relation), by finite displacements in r²SCAN", "program": "The DFT code for the forces and stresses, with our own scripts for the phonons and their sums", "known_error": "In our test of r²SCAN on 31 insulators without moments, mostly simple and all bonded in three dimensions, the mean coefficient near 300 K was typically 9% from the measured one, and nine in ten were within 20%, while the seven whose axes were compared, all uniaxial, were typically 1 × 10⁻⁶/K off along an axis and 4 at worst, which a crystal that expands more may exceed."}, "notes": ["The phonons are frozen waves at 8 special wavevectors, in supercells of up to 28 atoms, with the crystal pulled and pushed by up to 0.8%.", "The modes and the stiffness are kept as at 0 K, so above 300 K a real crystal's coefficient usually rises further than these do.", "The full quasi-harmonic approximation, which lets the crystal soften as it swells and here, as a simplification, takes each frequency as a straight line in the strain, tends to overshoot in insulators.", "The listed modes are at the volume of 0 K, and their Grüneisen parameters are for pressure from all sides. A single mode's is less sure than a group's, above all at a low frequency.", "Left out are defects, melting and other changes of phase, and any anharmonicity beyond the modes' shift with strain.", "A mean coefficient is over the directions, and at one temperature unless a range is named. The bulk moduli are Reuss's bound. Those at 0 and 300 K are the static lattice's at those temperatures' volumes, so they have only the softening that comes from swelling. The modes are grouped by frequency, and their Grüneisen parameters are weighted by heat capacity. Those, the thermal pressures and any compliances are at the volume of 0 K with zero-point motion, and the mean coefficient is the thermal pressure over three times the modulus there.", "Wavevectors q are in the reciprocal axes of the conventional cell.", "The values leave out spin–orbit coupling.", "The remaining notes are on the crystal's structure and ground state.", "The gap in r²SCAN is typically 20 to 30% too narrow, by our tests."], "caution": "Some of these results are doubtful; see the notes after them.", "structure": {"cell": {"a": 10.979, "b": 3.302, "c": 5.133, "beta": 106.39}, "sites": [["Mg", "4i", 0.3538, 0, 0.4777], ["Hf", "2a", 0, 0, 0], ["O", "4i", 0.1628, 0, 0.3217], ["O", "4i", 0.4478, 0, 0.2057]], "relaxed_in": "r²SCAN", "starting_structure": "a calculated one from the Alexandria database"}, "values": {"mean_linear_expansion_at_300_K_1e-6_per_K": 7.1, "expansion_by_axis_at_300_K_1e-6_per_K": {"a": 15.1, "b": 4.2, "c": 3.6}, "principal_expansions_at_300_K_1e-6_per_K": [2.1, 4.2, 15.2], "mean_linear_expansion_by_temperature_1e-6_per_K": {"100 K": null, "200 K": 5.4, "300 K": 7.1, "400 K": 8.1, "500 K": 8.6, "700 K": 9.1, "1000 K": 9.3, "1300 K": null}, "mean_linear_expansion_from_300_to_1000_K_1e-6_per_K": 8.8, "fully_quasi_harmonic_expansion_at_300_K_1e-6_per_K": 7.3, "mean_gruneisen_parameter_at_300_K": 1.22, "mean_frequency_by_third_of_the_modes_cm-1": {"lowest": 173, "middle": 375, "highest": 587}, "gruneisen_parameter_by_third_of_the_modes": {"lowest": 1.2, "middle": 1.1, "highest": 1.3}, "part_of_mean_expansion_by_third_of_the_modes_1e-6_per_K": {"lowest": 3.0, "middle": 2.3, "highest": 1.8}, "thermal_pressure_at_300_K_MPa_per_K": 2.9, "zero_point_swelling_percent_of_volume": 0.8, "volume_at_300_K_Å3_per_atom": 12.9, "density_at_300_K_g_per_cm3": 5.35, "static_bulk_modulus_GPa": 141, "bulk_modulus_at_0_K_GPa": 137, "bulk_modulus_at_300_K_GPa": 136, "heat_capacity_at_constant_pressure_at_300_K_J_per_K_mol_atoms": 18.8, "specific_heat_at_300_K_J_per_g_K": 0.452, "calculated_wavevectors": [{"at": "q = (1/2, 0, 0)", "percent_of_zone": 12.5, "modes_as_cm-1_and_gruneisen_parameter": [[50, -0.5], [51, 0.5], [85, 2.4], [152, 1.7], [179, 2.77], [240, 1.87], [257, 0.78], [295, 1.28], [331, 0.9], [342, 1.07], [342, 1.34], [371, 1.31], [424, 1.52], [425, 0.82], [491, 0.88], [524, 0.83], [547, 0.94], [558, 1.93], [638, 1.54], [705, 1.29], [735, 1.34]]}, {"at": "q = (1/2, 0, −1/2)", "percent_of_zone": 12.5, "modes_as_cm-1_and_gruneisen_parameter": [[66, 0.2], [83, 0.2], [135, 1.4], [161, 0.3], [180, 0.74], [206, 1.66], [253, 3.05], [263, 0.72], [300, 1.11], [311, 1.95], [361, 1.99], [380, 0.69], [438, 1.41], [450, 0.96], [524, 1.15], [524, 0.82], [545, 1.94], [547, 0.94], [586, 1.41], [693, 1.3], [754, 1.24]]}, {"at": "q = (1/4, 1/4, 0)", "percent_of_zone": 12.5, "modes_as_cm-1_and_gruneisen_parameter": [[72, -0.9], [97, 1.1], [154, 2.1], [176, 1.87], [190, 1.94], [241, 1.07], [258, 0.86], [312, 1.0], [328, 0.71], [358, 0.58], [372, 1.79], [392, 1.6], [430, 0.82], [462, 0.96], [481, 1.39], [501, 1.66], [551, 1.8], [569, 1.2], [634, 1.6], [669, 0.82], [705, 1.26]]}, {"at": "q = (3/4, 1/4, 0)", "percent_of_zone": 12.5, "modes_as_cm-1_and_gruneisen_parameter": [[79, 0.4], [113, 1.0], [147, 2.1], [207, 1.6], [243, 0.49], [250, 1.96], [265, 1.27], [305, 0.8], [322, 1.19], [335, 1.15], [353, 1.19], [397, 1.08], [411, 1.27], [461, 1.33], [478, 1.03], [519, 1.19], [543, 1.13], [568, 1.84], [633, 1.51], [673, 1.09], [710, 1.26]]}, {"at": "q = (1/4, 1/4, −1/2)", "percent_of_zone": 12.5, "modes_as_cm-1_and_gruneisen_parameter": [[89, 0.6], [119, 1.5], [143, 1.0], [185, -0.04], [198, 2.12], [223, 1.88], [267, 1.54], [301, 1.14], [340, 1.29], [351, 0.66], [365, 1.05], [416, 1.51], [420, 1.28], [451, 1.11], [487, 1.16], [527, 1.09], [551, 0.9], [574, 1.8], [592, 1.72], [670, 1.2], [712, 1.23]]}, {"at": "q = (3/4, 1/4, −1/2)", "percent_of_zone": 12.5, "modes_as_cm-1_and_gruneisen_parameter": [[93, -0.2], [115, 1.4], [131, 1.6], [202, 0.79], [206, 1.19], [226, 2.65], [271, 0.66], [296, 1.19], [338, 1.65], [356, 1.24], [379, 0.97], [413, 1.04], [422, 1.12], [444, 1.39], [487, 0.96], [503, 1.72], [536, 1.1], [576, 1.44], [584, 1.47], [671, 1.2], [714, 1.3]]}, {"at": "q = (0, 1/2, 0)", "percent_of_zone": 12.5, "modes_as_cm-1_and_gruneisen_parameter": [[90, 0.8], [136, 1.1], [176, 3.6], [211, 0.75], [226, 1.24], [257, 1.21], [280, 0.64], [303, 0.82], [323, 0.29], [334, 1.72], [388, 1.16], [403, 1.48], [449, 1.16], [457, 0.96], [495, 1.13], [498, 1.5], [565, 2.01], [592, 0.82], [607, 1.15], [631, 1.59], [681, 1.27]]}, {"at": "q = (0, 1/2, 1/2)", "percent_of_zone": 12.5, "modes_as_cm-1_and_gruneisen_parameter": [[84, -0.2], [136, 1.2], [157, 2.3], [184, 1.84], [225, 2.9], [238, 0.91], [240, 0.36], [321, 1.36], [346, 0.51], [374, 1.57], [381, 0.71], [431, 1.1], [452, 0.99], [477, 1.49], [480, 0.83], [503, 1.46], [547, 0.99], [583, 1.94], [604, 1.22], [618, 1.48], [676, 1.29]]}]}, "ground_state": {"method": "r²SCAN", "program": "dft", "energy_above_hull_meV_per_atom": 90, "magnetic_order": "none"}, "notes_on_the_results": {"notes": ["As a check, a set that samples the zone more coarsely (2 special wavevectors, in supercells of up to 28 atoms) gives a mean coefficient of 7.0 × 10⁻⁶/K and a mean Grüneisen parameter of 1.20, both at 300 K. In one direction the two sets' coefficients differ by up to 0.6 × 10⁻⁶/K. Both sets were chosen by the learned potentials PET-OMAD and PET-MAD, which give 7.8 and 3.9 × 10⁻⁶/K for the mean coefficient at 300 K, on structures that the potentials relaxed and DFT didn't.", "By 1300 K its length in one direction has changed by over 1.7%, beyond which this first-order theory isn't trusted. At face value, and if the crystal stays solid, its mean coefficient is 9.5 × 10⁻⁶/K at 1300 K, which isn't counted as a result.", "At 100 K these wavevectors give a mean coefficient of 2.3 × 10⁻⁶/K, which may be far off and isn't counted as a result, since they stand poorly for the lowest modes.", "In the coarser set of wavevectors, the Grüneisen parameters of the groups of modes differ by up to 0.04, and their mean frequencies by up to 1%.", "Modes with a negative Grüneisen parameter cancel 1% of what the rest adds to the mean coefficient. In the coarser set that share is 1%.", "In so low a symmetry the expansion's principal directions needn't be the cell's axes. That of the lowest coefficient lies at 86° to a, 90° to b and 20° to c, and that of the highest at 4° to a, 90° to b and 70° to c. At the rate that holds at 300 K, β changes by +0.29° for each 1000 K.", "In DFT the crystal has no imaginary mode at the wavevectors that were calculated for these numbers, near the volume that zero-point motion gives it. It is stable throughout the zone in the learned potentials PET-OMAD, PET-MAD and PET-OMat, on structures that the potentials relaxed and DFT didn't.", "A separate calculation of its harmonic spectrum, by frozen waves, found no imaginary mode at its own wavevectors."]}, "run_times": {"this_property": ["The learned potential PET-OMAD, relaxation, and quasi-harmonic phonons in supercells (7-atom unit cell): 52 s on 4 vCPUs (Intel Xeon).", "The learned potential PET-MAD, relaxation, and quasi-harmonic phonons in supercells (7-atom unit cell): 70 s on 4 vCPUs (Intel Xeon).", "The learned potential PET-OMat, relaxation, and quasi-harmonic phonons in supercells (7-atom unit cell): 2.0 min on 4 vCPUs (Intel Xeon).", "r²SCAN single point, 188 runs: from 6 s (7 atoms, 240 k-points) to 91 s (28 atoms, 28 k-points) on 4 vCPUs, summing to 2.3 h.", "r²SCAN single point, 592 runs (28 atoms): from 7 s (32 k-points) to 59 s (36 k-points) on 16 vCPUs, summing to 2.1 h.", "Together these used 44 vCPU-hours."]}}